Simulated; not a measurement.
{"formula": "K2MgH4", "space_group": "I4/mmm", "property": "point defect", "of": {"defect": "Mn on Mg's site"}, "method": {"name": "HSE06 supercell at one k-point, with the atoms held where r²SCAN left them after a search in PBEsol, and corrected for its size", "program": "VASP 6.6.1, with our DFT code for the band gap and the permittivities, and pydefect 0.10.1 for the correction", "known_error": "Twelve levels of V to Ni in five semiconductors, none an oxide or halide, lay 0.2 eV too near the valence band on average and up to 0.75."}, "notes": ["Charges from +3 to −3 were calculated, in a supercell of 63 atoms whose images lie 10.9 Å apart. There, at one mean-value k-point, away from Γ, VASP relaxed 42 defect structures with PBEsol, and then, with r²SCAN, the best at each charge that the defect held. A relaxation stops, often at its first step in the second functional, once it is predicted to gain under 4 meV more in the first or 8 meV in the second, and that gain is counted. One that runs out of steps may have up to 50 meV left. The size correction (after Kumagai and Oba) uses a static permittivity of 6.4 to 7.6 by axis.", "VASP then ran HSE06 on five of the defect's structures and on the perfect cell, with the atoms held. Those are the states that were stable in r²SCAN or might become so, with any other spin that lay lowest in PBEsol but that neither of the two could hold, and the hybrid hasn't tested any other charge. The valence-band top is the perfect cell's highest level, moved by r²SCAN's step from its k-point to the true top, and the gap of 4.5 eV is HSE06's by our DFT code.", "Where Mn has a partly filled d or f shell, its levels are less sure, since its structures and spins come from semilocal functionals, and a hybrid too can misplace such a shell.", "Only the nearest neighbours are listed, so longer bonds may be left out.", "The remaining notes are on the crystal's structure and ground state.", "The gap in r²SCAN is typically 20 to 30% too narrow, by our tests."], "caution": "Some of these results are doubtful; see the notes after them.", "values": {"host_band_gap_eV": 4.51, "stable_charges": [3, 1, 0], "transition_levels": [{"charges": "+3/+1", "above_valence_band_eV": 0.76, "below_conduction_band_eV": 3.75}, {"charges": "+1/0", "above_valence_band_eV": 1.41, "below_conduction_band_eV": 3.1}]}, "structure": {"cell": {"a": 4.009, "c": 13.529}, "sites": [["K", "4e", 0, 0, 0.3558], ["Mg", "2a", 0, 0, 0], ["H", "4c", 0, 0.5, 0], ["H", "4e", 0, 0, 0.1479]], "relaxed_in": "r²SCAN", "starting_structure": "a measured one, of the deuterated compound, from the Crystallography Open Database"}, "ground_state": {"method": "r²SCAN", "program": "our DFT code", "energy_above_hull_meV_per_atom": 0, "magnetic_order": "none"}, "notes_on_the_results": {"notes": ["As the Fermi level rises through the gap, the defect's charge goes from +3 to +1, then 0. (+3/+1) lies 0.76 eV above the valence-band top and 3.75 eV below the conduction-band bottom. It takes more than one electron at once (negative U), and there the charge +2 lies 0.36 eV higher. (+1/0) lies 1.41 eV above the valence-band top and 3.10 eV below the conduction-band bottom. No negative state was found to be stable in the gap (though the crossing (0/−1) lies only 0.21 eV inside the conduction band).", "Counting from the valence-band top, the study from r²SCAN's energies, in the same gap, has (+3/+1) at 0.82 eV; (+1/0) at 1.85 eV; (0/−1) at 4.48 eV.", "At a charge of +3, with two unpaired electrons and 89% of the atoms' spin on one Mn, it has 7 H at 1.57 to 1.66 Å, where Mg had 6 H at 2.00 Å, and lies 0.4 Å off the site, and one H atom has moved 2.5 Å towards the defect's site. At a charge of +1, with two unpaired electrons and 94% of the atoms' spin on one Mn, it has 6 H at 1.70 Å, where Mg had 6 H at 2.00 Å. At a charge of 0, with five unpaired electrons and 97% of the atoms' spin on one Mn, it has 6 H at 1.93 to 1.96 Å, where Mg had 6 H at 2.00 Å.", "In r²SCAN another spin lay about as low at a charge of +1. The hybrid may not have been run with that spin, so such a charge may be more stable than it seems here.", "HSE06 often makes so wide a gap too narrow, by a few tenths of an eV or, in the widest, by over 2 eV, so levels may lie further from one edge or both than is given, and one just inside the true gap may be missed."]}, "run_times": {"this_property": ["Our DFT code, r²SCAN single point (7 atoms, 100 k-points): 4 s on 4 vCPUs (AMD EPYC).", "Our DFT code, HSE06 single point with band energies (7 atoms, 75 k-points, bands at 5 k-points): 17 s on 16 vCPUs (AMD EPYC).", "Our DFT code, r²SCAN single point with band energies (7 atoms, 147 k-points, bands at 4 k-points): 4 s on 4 vCPUs (AMD EPYC).", "Our DFT code, r²SCAN DFPT Γ-point phonons, permittivity and Born charges with their ground state (7 atoms, 100 k-points, further k-points of its own for the field's response): 17 s on 4 vCPUs (AMD EPYC).", "pydefect, finite-size charge corrections, 48 runs: 2 to 4 s each on 4 vCPUs, summing to 2.0 min.", "Its runs, timed or not, include those on the perfect crystal, and the semilocal search for the defect's structures."]}}